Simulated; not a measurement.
{"formula": "Tl3Pb2BiSe6", "space_group": "C2/m", "property": "plasma frequency and Fermi velocity", "method": {"name": "r²SCAN+rVV10", "program": "The DFT code and BoltzTraP2 26.3.1", "known_error": "In our tests on 28 metals, its plasma frequencies missed the measured ones by 13% in the median and were mostly too high, most of all in the magnets Fe and FeSn, at 1.7 and 2.6 times the measured."}, "notes": ["BoltzTraP2 interpolated the bands from 3913 irreducible k-points. The sums over the Fermi surface are at 300 K, without spin–orbit coupling. The plasma frequency is Drude's, unscreened. All electrons are taken to have one mean free path λ, which isn't calculated. Correlations that make electrons heavier are left out."], "structure": {"cell": {"a": 7.443, "b": 12.851, "c": 7.524, "beta": 109.19}, "sites": [["Tl", "2a", 0, 0, 0], ["Tl", "4g", 0, 0.3312, 0], ["Pb", "4h", 0, 0.1658, 0.5], ["Bi", "2d", 0, 0.5, 0.5], ["Se", "4i", 0.2559, 0, 0.7409], ["Se", "8j", 0.2413, 0.337, 0.7364]], "relaxed_in": "r²SCAN+rVV10", "starting_structure": "a calculated one from the Alexandria database"}, "values": {"plasma_frequency_eV": 3.42, "rms_fermi_velocity_1e5_m_per_s": 5.32, "resistivity_times_mean_free_path_1e-16_ohm_m2": 23.6, "lowest_plasma_frequency_eV": 3.34, "highest_plasma_frequency_eV": 3.49, "resistivity_times_mean_free_path_along_best_axis_1e-16_ohm_m2": 22.3, "resistivity_times_mean_free_path_along_worst_axis_1e-16_ohm_m2": 25.4}, "ground_state": {"method": "r²SCAN+rVV10", "program": "dft", "energy_above_hull_meV_per_atom": 36, "magnetic_order": "none"}, "notes_on_the_results": {"notes": ["The plasma frequency is 3.49 eV at 2° from c, 3.43 at 2° from the normal to the bc plane and 3.34 along b, with a root mean square of 3.42. On their own k-mesh, these sums have 0.45 states per eV and atom at the Fermi level.", "The resistivity times λ is 22.3 × 10⁻¹⁶ Ω m² along c, 23.4 normal to the bc plane and 25.4 along b, with a harmonic mean of 23.6."]}, "run_times": {"this_property": ["r²SCAN+rVV10 single point with band energies, 10 runs (12 atoms, 135 k-points): from 22 s (bands at 77 k-points) to 2.5 min (bands at 1,956 k-points) on 16 vCPUs (Intel Xeon), summing to 12 min.", "BoltzTraP2, band interpolation and Boltzmann transport, 4 runs (12 atoms, 4 bands): from 3 s (183 irreducible k-points) to 7 s (1,241 irreducible k-points) on 4 vCPUs (AMD EPYC), summing to 19 s.", "BoltzTraP2, band interpolation and Boltzmann transport (12 atoms, 4 bands, 3,913 irreducible k-points): 38 s on 32 vCPUs (Intel Xeon).", "Together these used 3.7 vCPU-hours."]}}